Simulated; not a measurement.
{"formula": "Eu5Si3H", "space_group": "I422", "property": "magnetic moments under pressure", "method": {"name": "r²SCAN, from cells of slightly less and more volume with the shape and atoms relaxed, at 0 K", "program": "dft", "known_error": "In our tests of r²SCAN on three strongly magnetic metals, the net moment's fall with pressure was within 12% of the measured one in two of them, but three times too small in YFe₂, and in 29 crystals whose d ln m/d ln V was 1 or more, another meta-GGA found no magnetic order in half, and typically differed by a factor of two in the rest."}, "notes": ["The remaining notes are on the crystal's structure and ground state.", "r²SCAN can make the volume of a compound of divalent Eu 5% too small.", "r²SCAN puts europium's filled 4f states too high, which often closes a gap.", "r²SCAN can choose the wrong magnetic order in a metal."], "caution": "The crystal's structure or ground state is in some doubt; see the notes after the results.", "values": {"log_moment_slope_with_log_volume": 0.02, "hydrostatic_bulk_modulus_GPa": 42.8}, "structure": {"cell": {"a": 7.859, "c": 14.661}, "sites": [["Eu", "4e", 0, 0, 0.2431], ["Eu", "16k", 0.1704, 0.3271, 0.3992], ["Si", "2a", 0, 0, 0], ["Si", "2b", 0, 0, 0.5], ["Si", "8j", 0.1088, 0.6088, 0.25], ["H", "4c", 0, 0.5, 0]], "relaxed_in": "r²SCAN", "starting_structure": "a calculated one from the Materials Project"}, "ground_state": {"method": "r²SCAN", "program": "dft", "energy_above_hull_meV_per_atom": 1, "magnetic_order": "antiferromagnetic", "kind_of_order_is_decided_in_this_method": false}, "notes_on_the_results": {"notes": ["With 2% less and more volume (steps of 0.02 in ln V), and the shape and atoms relaxed, in the same magnetic order, the pressure changes by +0.89 and −0.82 GPa, which is a bulk modulus of 42.8 GPa. Each 1% of volume changes a by 0.27% and c by 0.46%.", "The integral of the spin density's size, which is 3.96 μB per atom, changes by −0.04% when squeezed and by +0.04% when stretched, so d ln m/d ln V is 0.02.", "The remaining notes are on the crystal's structure and ground state.", "The crystal's relaxation began in space group I4/mcm with 18 atoms in the primitive cell, and didn't keep that symmetry.", "The magnetic order is undecided, since the lowest states are too close to rank with confidence."]}, "run_times": {"this_property": ["r²SCAN relaxation in a fixed cell, 5 runs (36 atoms, 100 k-points, spin-polarised): from 70 s (1 step) to 2.9 min (4 steps) on 16 vCPUs (AMD EPYC), summing to 9.5 min."]}}